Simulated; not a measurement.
{"title": "On fluorinated wurtzite ZnO(10-10), with 11.9 F per nm², one Zn atom takes 2 Cl in exchange for the surface's halide", "sort": "ligand exchange", "process": "A model of a step in thermal atomic layer etching. Materials and reagents are varied systematically, so this pair needn't be a known or workable etch.", "surface": "fluorinated wurtzite ZnO(10-10), with 11.9 F per nm². The reacting atom is one of the top Zn atoms, chosen for its bonds to F. It starts with 4 F and 1 O as neighbours, of which no F is terminal.", "notation": "Each energy is that of its equation's right side less the left, so it's negative where energy is released. What isn't in square brackets is a gas.", "series": [{"series": "On fluorides and fluorinated surfaces, a metal atom takes 2 Cl in exchange for the surface's halide", "what_changes": "the surface", "here": "fluorinated wurtzite ZnO(10-10), with 11.9 F per nm²"}, {"series": "On fluorinated wurtzite ZnO(10-10), with 11.9 F per nm², one Zn atom takes 2 of an anionic ligand in exchange for the surface's halide", "what_changes": "the ligand", "here": "Cl"}, {"series": "On fluorinated wurtzite ZnO(10-10), with 11.9 F per nm², one Zn atom takes one Cl after another", "what_changes": "their number", "here": 2}, {"series": "On fluorides and fluorinated surfaces, a metal atom takes as many Cl as its valence", "what_changes": "the surface", "here": "fluorinated wurtzite ZnO(10-10), with 11.9 F per nm²"}], "method": {"slab": "The slab was cut from the bulk crystal, with 4 bilayers, of which the lowest 2 are held. Some of the top layer's O were each exchanged for two F, at places that were sought with the learned potential PET-MAD and ranked in r²SCAN+rVV10. That layer is an oxyfluoride, with about a quarter of the F below the surface. Its back has the same ending, which is held too. For this record DFT relaxed all but the 72 held atoms of the slab's 144 (Zn₆₄O₄₈F₃₂), in a periodic cell of 12.23 by 12.23 Å at 116° (1.34 nm²) that is 32.5 Å high.", "dft": "Plane-wave PAW DFT in our DFT code, with a cutoff of 570 eV (around which the plane waves fade out), the Γ point alone, Gaussian smearing of 0.02 eV and a dipole correction. Each gas is one molecule in a box, at the same cutoff. Structures were converged on r²SCAN+rVV10's own forces, to 0.03 eV/Å unless a doubt says otherwise, by our optimiser, in which a learned potential only chooses the next point. Each energy is then a single point with a search for lower electronic states, magnetic ones included. The values in HSE06-D3(BJ), rev-vdW-DF2, RPBE and ωB97M-V are such single points on r²SCAN+rVV10's structures, and not those methods' own minima or saddles. RPBE has no dispersion term, so can put a state that dispersion binds, as it does a large adsorbed molecule, far too high.", "search": "Each changed surface was searched with the potential PET-MAD-S 1.6, learned from r²SCAN without spin, with D3(BJ) added, in 144 to 624 relaxations from random starts, short hot dynamics, ligands placed anew and hops of anions. Only forms in which every ligand is whole and bonded to the reacting atom, and no other metal atom has moved by over 1.6 Å, were counted. Those counts include a deeper search, from new starts and with more moves of anions, for the surface with 2 Cl on its Zn atom and 2 F fewer and the surface without its Zn atom and 2 F. The vacancy was also searched without the limit on moves, which gained 0.1 eV at most. Molecules' shapes and spins were searched with the learned potential OrbMol-v2. DFT relaxed the lowest one or few of each, and its own lowest is given. A lower form may exist."}, "known_errors": ["This sort missed our check against the temperatures at which chlorosilanes and TiCl₄ begin to etch fluoride powders, which tests only an order. Over 17 cases, the energy of an atom's whole removal from one flat face in r²SCAN+rVV10 put 28 of 38 like pairs (74%) in the measured order, where the mark was 75% and chance gives 50%. Those cases rest on seven slabs, and no other ligand or sort of surface was tested.", "A search with twice the effort and another seed led DFT to a form of one of the changed surfaces over 0.1 eV lower in 11 of 46 repeated cases (by up to 1.33 eV). Those repeats were made without any deeper search. On halides, slabs with 1.5 to 2.1 times the atoms changed 12 cases' energies by 0.076 eV on average (2.1% of their mean size), and by at most 0.22. VASP, on the same structures and where it found the same total moments, changed 26 cases' energies by 0.035 eV on average (1.3% of their mean size), and by at most 0.18. A finer k-mesh changed 24 cases' energies by 0.007 eV on average (0.2% of their mean size), and by at most 0.08.", "With two or more ligands on the atom, one search alone can miss a far lower form. ", "Molecules and crystals passed our check of the changes between like cases, against measured or tabulated enthalpies, which include the vibrations that these energies lack. r²SCAN+rVV10's mean errors, with their shares of the enthalpies' mean size, were 0.17 eV (5%) for 19 sublimations of halides, 0.10 eV (9%) for 13 gaseous dimers and adducts, 0.31 eV (33%) for 9 gas reactions that each exchange two to four F for Cl (half of it from InF₃ alone) and 0.33 eV (35%) for 4 reactions that form gaseous acetylacetonates. In the first two groups its values mostly lie above the enthalpies. On r²SCAN+rVV10's structures the four shares were 4, 8, 50 and 52% in HSE06-D3(BJ); 11, 10, 39 and 46% in rev-vdW-DF2; 43, 42, 41 and 53% in RPBE; 4, 5, 35 and 24% in ωB97M-V.", "Energies are electronic ones, extrapolated to no smearing, with no zero-point, thermal or entropy terms and no spin–orbit coupling. They hold for this slab and coverage, and the slab's size wasn't varied for this case.", "These are differences between minima. No barrier was calculated, nor any decomposition of the ligands, and each gas is the one written molecule, though some would condense or form larger ones."], "values": [{"quantity": "energy to take up the last ligand from its acid", "definition": "[the surface with 1 Cl on its Zn atom and 1 F fewer] + HCl → [the surface with 2 Cl on its Zn atom and 2 F fewer] + HF", "eV": {"r²SCAN+rVV10": -0.43, "HSE06-D3(BJ)": -0.55, "rev-vdW-DF2": -0.43, "RPBE": -0.3, "ωB97M-V": -0.44}, "agreement": "The 4 methods with dispersion agree on the sign, and span 0.12 eV, or 28% of r²SCAN+rVV10's value. RPBE, without dispersion, has the same sign as r²SCAN+rVV10."}, {"quantity": "energy for the atom to leave with its ligands", "definition": "[the surface with 2 Cl on its Zn atom and 2 F fewer] → [the surface without its Zn atom and 2 F] + ZnCl₂", "eV": {"r²SCAN+rVV10": 2.46, "HSE06-D3(BJ)": 2.39, "rev-vdW-DF2": 1.98, "RPBE": 0.86, "ωB97M-V": 2.34}, "agreement": "The 4 methods with dispersion agree on the sign, and span 0.48 eV, or 20% of r²SCAN+rVV10's value. RPBE, without dispersion, has the same sign as r²SCAN+rVV10."}, {"quantity": "energy for the atom to leave as its plain halide", "definition": "[the starting surface] → [the surface without its Zn atom and 2 F] + ZnF₂", "eV": {"r²SCAN+rVV10": 2.76, "HSE06-D3(BJ)": 2.6, "rev-vdW-DF2": 2.21, "RPBE": 1.41, "ωB97M-V": 2.68}, "agreement": "The 4 methods with dispersion agree on the sign, and span 0.55 eV, or 20% of r²SCAN+rVV10's value. RPBE, without dispersion, has the same sign as r²SCAN+rVV10."}, {"quantity": "energy of the whole removal from this site", "definition": "[the starting surface] + 2 HCl → [the surface without its Zn atom and 2 F] + ZnCl₂ + 2 HF", "eV": {"r²SCAN+rVV10": 1.45, "HSE06-D3(BJ)": 1.14, "rev-vdW-DF2": 1.0, "RPBE": 0.19, "ωB97M-V": 1.32}, "agreement": "The 4 methods with dispersion agree on the sign, and span 0.45 eV, or 31% of r²SCAN+rVV10's value. RPBE, without dispersion, has the same sign as r²SCAN+rVV10."}, {"quantity": "energy to take up the last ligand from another reagent", "definition": "[the surface with 1 Cl on its Zn atom and 1 F fewer] + SiCl₄ → [the surface with 2 Cl on its Zn atom and 2 F fewer] + SiFCl₃", "eV": {"r²SCAN+rVV10": -0.98, "HSE06-D3(BJ)": -0.99, "rev-vdW-DF2": -0.91, "RPBE": -0.76, "ωB97M-V": -0.96}, "agreement": "The 4 methods with dispersion agree on the sign, and span 0.08 eV, or 8% of r²SCAN+rVV10's value. RPBE, without dispersion, has the same sign as r²SCAN+rVV10."}, {"quantity": "energy of the whole removal from this site by that reagent", "definition": "[the starting surface] + 2 SiCl₄ → [the surface without its Zn atom and 2 F] + ZnCl₂ + 2 SiFCl₃", "eV": {"r²SCAN+rVV10": 0.36, "HSE06-D3(BJ)": 0.27, "rev-vdW-DF2": 0.04, "RPBE": -0.74, "ωB97M-V": 0.28}, "agreement": "The 4 methods with dispersion agree on the sign, and span 0.32 eV, or 89% of r²SCAN+rVV10's value. RPBE, without dispersion, has the opposite sign to r²SCAN+rVV10."}], "notes": ["In the search for the surface with 2 Cl on its Zn atom and 2 F fewer, the learned potential met a form 0.11 eV below its own lowest, in which a ligand was no longer bonded to the reacting atom, and which DFT didn't calculate. That form was passed over, so the state may be metastable.", "Around the vacancy, 1 of the surface's own O has changed site. That state's energy includes this, on which the methods can differ much."], "states": {"about": "All of these are r²SCAN+rVV10's, unless a key names another method. An atom's number is its place in the cell, and a bonded neighbour is any atom within about 1.3 times the sum of the covalent radii. A slab's gap and edges are those of the whole thin slab at its k-points, surface states and underside included, so they aren't the material's own. Where a molecule has no bound empty level, its LUMO is a state of its box. The dipole is the whole cell's, and is positive where its positive end is on top. Numbers differ from state to state. Positions are those of the reacting atom, its ligands and their bonded neighbours, or of the atoms around a vacancy, with the vacuum along +z.", "each": [{"state": "the starting surface", "formula": "Zn₆₄O₄₈F₃₂", "bonded_neighbours_Å": {"Zn131": "F139 1.92, F144 1.94, F122 2.08, F107 2.23, O117 2.01"}, "bonds_that_tie_it_to_the_surface_Å": {"Zn131": [1.92, 1.94, 2.01, 2.08, 2.23]}, "bader_charges_e": {"Zn131": 1.46}, "gap_eV": {"r²SCAN+rVV10": 1.79, "HSE06-D3(BJ)": 3.08}, "band_edges_from_the_vacuum_eV": {"r²SCAN+rVV10": {"highest_filled": -7.93, "lowest_empty": -6.14}, "HSE06-D3(BJ)": {"highest_filled": -8.88, "lowest_empty": -5.8}}, "dipole_e_Å": -0.04, "positions_Å": "F107 -1.09 4.79 15.83; O117 0.61 7.13 16.27; F122 1.87 4.48 16.88; Zn131 0.19 5.58 17.47; F139 -0.90 4.21 18.26; F144 0.99 6.71 18.82"}, {"state": "the surface with 1 Cl on its Zn atom and 1 F fewer", "formula": "Zn₆₄O₄₈ClF₃₁", "other_starts_relaxed_by_dft_lie_higher_by_eV": [0.0, 0.04, 0.42], "bonded_neighbours_Å": {"Zn130": "F143 1.94, F121 2.07, F138 2.29, O116 1.99, Cl144 2.26"}, "bonds_that_tie_it_to_the_surface_Å": {"Zn130": [1.94, 1.99, 2.07, 2.29]}, "ligands'_bonds_to_metal_atoms_Å": ["Cl: Cl144–Zn130 2.26, Cl144–Zn135 2.29"], "rise_from_its_starting_place_Å": 0.04, "bader_charges_e": {"Zn130": 1.37, "Cl144": -0.56}, "gap_eV": {"r²SCAN+rVV10": 1.79, "HSE06-D3(BJ)": 3.06}, "dipole_e_Å": -0.04}, {"state": "the surface with 2 Cl on its Zn atom and 2 F fewer", "formula": "Zn₆₄O₄₈Cl₂F₃₀", "other_starts_relaxed_by_dft_lie_higher_by_eV": [0.27, 0.31], "bonded_neighbours_Å": {"Zn130": "O116 1.99, F121 2.07, F138 2.26, Cl143 2.30, Cl144 2.31"}, "bonds_that_tie_it_to_the_surface_Å": {"Zn130": [1.99, 2.07, 2.26]}, "ligands'_bonds_to_metal_atoms_Å": ["Cl: Cl143–Zn130 2.30, Cl143–Zn135 2.27", "Cl: Cl144–Zn130 2.31, Cl144–Zn132 2.26"], "rise_from_its_starting_place_Å": 0.06, "bader_charges_e": {"Zn130": 1.31, "Cl143": -0.57, "Cl144": -0.58, "sum over the ligands": -1.15}, "gap_eV": {"r²SCAN+rVV10": 1.78, "HSE06-D3(BJ)": 3.05}, "band_edges_from_the_vacuum_eV": {"r²SCAN+rVV10": {"highest_filled": -7.88, "lowest_empty": -6.1}, "HSE06-D3(BJ)": {"highest_filled": -8.82, "lowest_empty": -5.77}}, "dipole_e_Å": -0.02, "positions_Å": "O116 0.63 7.16 16.30; F121 1.81 4.51 16.90; Zn130 0.20 5.65 17.53; Zn132 2.01 7.98 17.66; Zn135 -1.47 2.35 17.66; F138 -1.04 4.79 15.85; Cl143 -1.34 4.38 18.67; Cl144 1.00 6.85 19.34"}, {"state": "HCl", "formula": "HCl", "bonded_neighbours_Å": {"H1": "Cl2 1.28"}, "bader_charges_e": {"H1": 0.29, "Cl2": -0.29}}, {"state": "HF", "formula": "HF", "bonded_neighbours_Å": {"H1": "F2 0.92"}, "bader_charges_e": {"H1": 0.72, "F2": -0.72}}, {"state": "the surface without its Zn atom and 2 F", "formula": "Zn₆₃O₄₈F₃₀", "other_starts_relaxed_by_dft_lie_higher_by_eV": [0.12, 0.54, 0.57], "bonded_neighbours_Å": {"F141": "Zn113 2.04, Zn101 2.05, Zn132 2.16", "F122": "Zn110 1.92, Zn115 1.98", "Zn113": "O126 1.84, O97 1.94, F124 1.99, F141 2.04", "Zn112": "O127 1.84, O95 1.94, F124 1.99, F106 2.04", "Zn101": "O99 1.93, O79 1.94, O76 1.96, F141 2.05", "Zn135": "O128 1.86, O120 1.96, F139 1.93, F106 2.23", "Zn91": "O78 1.94, O96 1.94, O76 1.95, F106 2.04", "O117": "Zn90 1.93, Zn109 1.94, Zn132 1.97, Zn130 2.05"}, "gap_eV": {"r²SCAN+rVV10": 1.8, "HSE06-D3(BJ)": 3.09}, "dipole_e_Å": 0.03, "positions_Å": "Zn91 -0.54 4.08 14.19; Zn101 1.22 6.85 14.25; Zn112 -2.98 5.39 16.13; Zn113 -1.09 8.41 16.19; O117 2.30 10.07 16.04; F122 2.46 4.15 17.10; Zn135 -1.55 2.36 17.23; F141 0.70 7.43 16.14"}, {"state": "ZnCl₂", "formula": "ZnCl₂", "bonded_neighbours_Å": {"Zn1": "Cl3 2.05, Cl2 2.05"}, "bader_charges_e": {"Zn1": 1.09, "Cl2": -0.55, "Cl3": -0.55}, "homo_lumo_gap_eV": {"r²SCAN+rVV10": 5.9, "HSE06-D3(BJ)": 6.79}, "positions_Å": "Zn1 8.00 8.00 8.00; Cl2 9.57 6.68 8.10; Cl3 6.44 9.32 7.91"}, {"state": "ZnF₂", "formula": "ZnF₂", "bonded_neighbours_Å": {"Zn1": "F3 1.71, F2 1.71"}, "bader_charges_e": {"Zn1": 1.36, "F3": -0.68}}, {"state": "SiCl₄", "formula": "SiCl₄", "bonded_neighbours_Å": {"Si1": "Cl3 2.02, Cl2 2.02, Cl5 2.02, Cl4 2.02"}, "bader_charges_e": {"Si1": 3.03, "Cl5": -0.76}}, {"state": "SiFCl₃", "formula": "SiCl₃F", "bonded_neighbours_Å": {"Si1": "F2 1.57, Cl3 2.01, Cl4 2.01, Cl5 2.01"}, "bader_charges_e": {"Si1": 3.14, "F2": -0.86, "Cl5": -0.76}}]}, "run_times": ["r²SCAN+rVV10 relaxation in our DFT code, with the learned potential PET-MAD choosing the steps, 15 runs (141 to 144 atoms): 41 to 101 s each on 16 vCPUs (AMD EPYC, Intel Xeon 6975P-C).", "r²SCAN+rVV10 single point in our DFT code, with a search for lower electronic states, 15 runs (141 to 144 atoms): 67 to 143 s each on 16 vCPUs (AMD EPYC, Intel Xeon 6975P-C).", "search for low forms with the learned potential PET-MAD and D3(BJ), 8 runs (141 to 144 atoms): 975 to 4,819 s each on 16 vCPUs (AMD EPYC, Intel Xeon).", "search for low forms with the learned potential PET-MAD and D3(BJ) (144 atoms): 1,918 s on 32 vCPUs (AMD EPYC).", "rev-vdW-DF2 single point in our DFT code, with a search for lower electronic states, 5 runs (141 to 144 atoms): 48 to 89 s each on 16 vCPUs (AMD EPYC, Intel Xeon 6975P-C).", "RPBE single point in our DFT code, with a search for lower electronic states, 5 runs (141 to 144 atoms): 33 to 54 s each on 16 vCPUs (AMD EPYC, AMD EPYC 9R45).", "HSE06-D3(BJ) single point in our DFT code, with a search for lower electronic states, 2 runs (144 atoms): 15 to 18 s each on one H200.", "ωB97M-V single point in our DFT code, with a search for lower electronic states, 3 runs (144 atoms): 29 to 31 s each on one H200.", "HSE06-D3(BJ) single point in our DFT code, with a search for lower electronic states (144 atoms): 17 s on one H100.", "search for a molecule's low forms with the learned potential OrbMol-v2, 6 runs (2 to 5 atoms): 9 to 18 s each on 8 vCPUs (AMD EPYC).", "r²SCAN+rVV10 relaxation of a molecule in our DFT code, with the learned potential OrbMol-v2 choosing the steps, 6 runs (2 to 5 atoms): 12 to 17 s each on 16 vCPUs (AMD EPYC).", "r²SCAN+rVV10 single point of a molecule in our DFT code, with a search for lower electronic states, 6 runs (2 to 5 atoms): 30 to 41 s each on 8 vCPUs (AMD EPYC).", "rev-vdW-DF2 single point of a molecule in our DFT code, with a search for lower electronic states, 6 runs (2 to 5 atoms): 16 to 26 s each on 8 vCPUs (AMD EPYC).", "RPBE single point of a molecule in our DFT code, with a search for lower electronic states, 6 runs (2 to 5 atoms): 9 to 12 s each on 8 vCPUs (AMD EPYC).", "HSE06-D3(BJ) single point of a molecule in our DFT code, with a search for lower electronic states, 6 runs (2 to 5 atoms): 17 to 28 s each on 8 vCPUs (AMD EPYC).", "ωB97M-V single point of a molecule in our DFT code, with a search for lower electronic states, 6 runs (2 to 5 atoms): 60 to 99 s each on 8 vCPUs (AMD EPYC).", "HSE06-D3(BJ) single point in our DFT code, with a search for lower electronic states, 2 runs (141 atoms): 345 to 509 s each on 16 vCPUs (AMD EPYC, Intel Xeon).", "ωB97M-V single point in our DFT code, with a search for lower electronic states, 2 runs (141 atoms): 937 to 1,202 s each on 16 vCPUs (AMD EPYC)."]}